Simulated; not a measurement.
{"formula": "CaGa2Se4", "space_group": "I422", "property": "effective masses", "method": {"name": "r²SCAN+rVV10 without spin–orbit coupling or phonons, as the bare bands' conductivity masses, averaged over each edge's carriers at 300 K", "program": "The DFT code and BoltzTraP2 26.3.1", "known_error": "In our tests against HSE06 with spin–orbit coupling, r²SCAN's mean masses were 8% off for the electrons of 12 semiconductors and 13% off for the holes of nine, which were mostly too light."}, "notes": ["A carrier's mass is the harmonic mean over directions.", "The distance to the next band is the least at one k-point, among the states within 0.1 eV of the edge.", "Coordinates of k are in the reciprocal axes of the conventional cell.", "The remaining notes are on the crystal's structure and ground state.", "The gap in r²SCAN+rVV10 is typically 20 to 30% too narrow, by our tests."], "structure": {"cell": {"a": 7.487, "c": 6.196}, "sites": [["Ca", "2a", 0, 0, 0], ["Ga", "4c", 0, 0.5, 0], ["Se", "8j", 0.1749, 0.6749, 0.25]], "relaxed_in": "r²SCAN+rVV10", "starting_structure": "a calculated one from the Alexandria database"}, "values": {"electron_mass_mₑ": 0.33, "electron_masses_by_direction_mₑ": {"in the ab plane": 0.36, "along c": 0.29}, "electron_density_of_states_mass_mₑ": 0.33, "effective_density_of_conduction_states_at_300_K_per_cm3": 4.7e+18, "conduction_bottom_at": "zone-boundary point k = (1, 0, 0)", "distance_to_the_next_conduction_band_eV": 1.81, "hole_mass_mₑ": 0.7, "hole_masses_by_direction_mₑ": {"in the ab plane": 0.58, "along c": 1.2}, "hole_density_of_states_mass_mₑ": 2.0, "effective_density_of_valence_states_at_300_K_per_cm3": 7e+19, "valence_top_at": "near k = (0.24, 0.24, 0)", "distance_to_the_next_valence_band_eV": 0.07}, "ground_state": {"method": "r²SCAN+rVV10", "program": "dft", "energy_above_hull_meV_per_atom": 34, "magnetic_order": "none"}, "notes_on_the_results": {"notes": ["The remaining notes are on the crystal's structure and ground state.", "The crystal lies 34 meV per atom above another structure of this formula, a measured one (COD 1537523) in space group Fddd."]}, "run_times": {"this_property": ["r²SCAN+rVV10 single point with band energies, 2 runs (7 atoms, 45 k-points): 6 s (bands at 1 k-point) and 13 s (bands at 40 k-points) on 4 vCPUs (AMD EPYC).", "r²SCAN+rVV10 single point with band energies, 5 runs (7 atoms, 45 k-points): from 14 s (bands at 220 k-points) to 17 s (bands at 320 k-points) on 16 vCPUs (AMD EPYC), summing to 78 s.", "BoltzTraP2, band interpolation and Boltzmann transport (7 atoms, 4 bands, 662 irreducible k-points): 23 s on 4 vCPUs (AMD EPYC).", "Together these used 24 vCPU-minutes."]}}